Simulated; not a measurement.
{"formula": "Mg2SnO4", "space_group": "Pbam", "property": "Mössbauer parameters", "of": {"nucleus": "119Sn"}, "method": {"name": "r²SCAN", "program": "dft", "known_error": "In our tests its isomer shifts missed 27 measured ones by 0.12 mm/s on average, and its splittings were typically a quarter off, and too large for tin(II)."}, "notes": ["The parameters are for atoms at rest. Velocities are for the γ ray of 23.87 keV. The splitting has the sign of eQVzz, for the excited level's tabulated quadrupole moment Q of −132 mb (Stone, IAEA, INDC(NDS)-0833, 2021).", "The isomer shift is against CaSnO₃ or SnO₂, from the density at the nucleus by a straight line that is fitted to the measured shifts of 27 sites. How well it ranks similar crystals hasn't been tested.", "Spin–orbit coupling is left out, which can move the gradients at and beside Sn. In our tests it moved some heavy elements' by next to nothing, and Bi's in Bi₂Se₃ by over half.", "The remaining notes are on the crystal's structure and ground state.", "The gap in r²SCAN is typically 20 to 30% too narrow, by our tests."], "caution": "The crystal's structure or ground state is in some doubt; see the notes after the results.", "structure": {"cell": {"a": 5.149, "b": 9.828, "c": 3.069}, "sites": [["Mg", "4g", 0.0191, 0.288, 0], ["Sn", "2b", 0, 0, 0.5], ["O", "4g", 0.2097, 0.0886, 0], ["O", "4h", 0.2196, 0.8243, 0.5]], "relaxed_in": "r²SCAN", "starting_structure": "a calculated one from the Alexandria database"}, "values": {"sites": {"Sn": {"isomer_shift_mm_per_s": 0.15, "quadrupole_splitting_mm_per_s": -0.49, "Vzz_1e21_V_per_m2": 5.46, "asymmetry": 0.69, "Vzz_axis": "at 50° to its shortest bond (to O)"}}}, "ground_state": {"method": "r²SCAN", "program": "dft", "energy_above_hull_meV_per_atom": 43, "magnetic_order": "none"}, "notes_on_the_results": {"notes": ["By Löwdin's projections, Sn's valence shell holds 0.83 s and 1.54 p electrons, of which the p orbital along the axis of Vzz holds 0.50 electrons, and the two across it 0.52 each on average. These counts move charge from anions to cations, so they compare only between sites with like neighbours, and to about 0.03 electron. In our tests an imbalance of under 0.2 electron followed the gradient poorly. In a few test crystals an s electron was worth about +3.6 mm/s of shift, and a p electron −0.4.", "The remaining notes are on the crystal's structure and ground state.", "The crystal lies 43 meV per atom above another structure of this formula, one from Alexandria in space group P4_122."]}, "run_times": {"this_property": ["r²SCAN single point with electric field gradients (14 atoms, 252 k-points): 11 s on 4 vCPUs (AMD EPYC).", "r²SCAN single point (14 atoms, 252 k-points): 17 s on 4 vCPUs (AMD EPYC).", "Together these used 1.9 vCPU-minutes."]}}